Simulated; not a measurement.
{"formula": "Zr2RuIr3Si4", "space_group": "P-4m2", "property": "orbital make-up of the electronic states", "method": {"name": "r²SCAN, with Löwdin's projections of the states", "program": "our DFT code", "known_error": "In our tests on 61 crystals, our DFT code and VASP agreed within 0.05 eV on a centre and 1 point on a share nine times in ten, but another choice of orbitals often changes a share by 10 to 60% of itself, and typically moves a centre by 0.1 eV, or by 0.3 for an early metal's d and 0.7 for a metal's p."}, "notes": ["Our DFT code projects the states on free atoms' orbitals, made orthogonal by Löwdin's method, and our own script averages over energy, so counts and shares are approximate.", "A shell's centre is the mean energy of the middle 80% of its filled states, over all its element's atoms, and its marks are the means around their 10% and 90% points. Its count includes its share of the bonds, so a formally empty shell has one too.", "Energies are from the Fermi level, and states are counted down to −12 eV, or −17 for Zr 4d and Si 3p. A shell may have gaps between its marks, so its centre is a mean and needn't be a level. Weight in a distant band can pull a mark far out, and the centre too.", "Densities of states are of both spins, and are converged to about 5%, except beside narrow peaks and in dips. Those at the Fermi level are averaged over about 0.1 eV, so beside a steep edge they take in its tail.", "The rest of the states lies in shells that aren't named, such as most elements' outer s, or in no orbital, as between the atoms. Most metals' empty p shells aren't projected on, so their neighbours' counts and shares take in part of that weight.", "These states are calculated without spin–orbit coupling, which would split Ir 5d."], "structure": {"cell": {"a": 4.07, "c": 9.49}, "sites": [["Zr", "2g", 0, 0.5, 0.2523], ["Ru", "1a", 0, 0, 0], ["Ir", "1b", 0.5, 0.5, 0], ["Ir", "2g", 0, 0.5, 0.6288], ["Si", "1c", 0.5, 0.5, 0.5], ["Si", "1d", 0, 0, 0.5], ["Si", "2g", 0, 0.5, 0.8715]], "relaxed_in": "r²SCAN", "starting_structure": "a calculated one from the Alexandria database"}, "values": {"filled_shells": {"Zr 4d": {"electrons_per_atom": 2.9, "centre_eV": -2.43, "lower_mark_eV": -6.8, "upper_mark_eV": -0.4}, "Ru 4d": {"electrons_per_atom": 7.6, "centre_eV": -2.69, "lower_mark_eV": -5.7, "upper_mark_eV": -0.9}, "Ir 5d": {"electrons_per_atom": 8.1, "centre_eV": -3.76, "lower_mark_eV": -6.3, "upper_mark_eV": -1.5}, "Si 3p": {"electrons_per_atom": 2.8, "centre_eV": -4.45, "lower_mark_eV": -7.4, "upper_mark_eV": -1.0}}, "states_at_the_fermi_level_per_eV_per_atom": 0.4, "mean_states_per_eV_per_atom_in_ranges_from_the_fermi_level": {"−1.5 to 0 eV": 0.6, "−0.3 to 0 eV": 0.39, "0 to 0.3 eV": 0.52, "0 to 1.5 eV": 0.36}, "shares_at_the_fermi_level_percent": {"Zr 4d": 43, "Ir 5d": 20, "Si 3p": 18, "Ru 4d": 10, "the rest": 9}, "states_at_the_fermi_level_per_eV_per_atom_of_its_element": {"Zr 4d": 0.87, "Ru 4d": 0.39, "Ir 5d": 0.26, "Si 3p": 0.18}}, "ground_state": {"method": "r²SCAN", "program": "our DFT code", "energy_above_hull_meV_per_atom": 40, "magnetic_order": "none"}, "notes_on_the_results": {"notes": ["Within 1.5 eV of the Fermi level the density of states, per eV and atom and averaged over about 0.1 eV, is highest (0.80) at −0.90 eV. Within 1.5 eV of the Fermi level it is lowest (0.24) at +1.10 eV."]}, "run_times": {"this_property": ["Our DFT code, r²SCAN single point with density of states (10 atoms, 324 k-points, 1,792-point k-mesh for the density of states): 45 s on 16 vCPUs (Intel Xeon)."]}}